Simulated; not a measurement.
{"formula": "PdSe", "space_group": "P4_2/mbc", "property": "relaxed structure and ground state", "method": {"name": "PBE", "program": "VASP 6.6.1", "in_general": "The crystal is relaxed with density functional theory in VASP, a plane-wave PAW code, using PBE, a GGA functional, with spin. DFT starts from a learned potential's guess (PET-MAD or PET-OMat) where that lies near the starting structure, and from the starting structure too where the guess goes far. A few collinear magnetic orders are tried wherever a moment survives, and the relaxation keeps the starting symmetry unless such an order lowers it. All this is at 0 K, for perfectly ordered crystals, without zero-point energy, spin–orbit coupling, a Hubbard U or long-range dispersion forces. VASP gives the energies, forces and stresses, and our own optimiser moves the atoms and the cell, with the stress corrected for the finite cutoff."}, "structure": {"cell": {"a": 11.77, "c": 7.118}, "sites": [["Pd", "8g", 0.1134, 0.6134, 0.25], ["Pd", "8h", 0.0453, 0.1303, 0], ["Pd", "8h", 0.2305, 0.3577, 0], ["Se", "8g", 0.4039, 0.9039, 0.25], ["Se", "16i", 0.1107, 0.8233, 0.2234]], "relaxed_in": "PBE", "starting_structure": "a measured one from the Crystallography Open Database", "before_relaxation": {"space_group": "P4_2/mbc", "cell": {"a": 11.565, "c": 6.998}, "sites": [["Pd", "8g", 0.1126, 0.6126, 0.25], ["Pd", "8h", 0.0451, 0.1307, 0], ["Pd", "8h", 0.2318, 0.3578, 0], ["Se", "8g", 0.4033, 0.9033, 0.25], ["Se", "16i", 0.1101, 0.823, 0.2248]]}}, "values": {"volume_Å3_per_atom": 20.54, "density_g_per_cm3": 7.49, "formation_energy_eV_per_atom": -0.329, "band_gap_eV": 0.17, "least_direct_gap_eV": 0.29, "magnetic_order": "none"}, "measured": ["Measured at 153 K: a = 11.565 Å and c = 6.998 Å (Zeitschrift für Kristallographie - New Crystal Structures 216, 485, 2001; COD 8101145). The relaxed volume is 5.3% larger. In the measured cell, the relaxed fractional coordinates put every atom within 0.02 Å of its measured place."], "notes_on_the_results": {"notes": ["Relaxed PdSe: space group P4_2/mbc, 48 atoms in the primitive cell, 20.54 Å³ per atom, 7.49 g/cm³", "Neighbours: Pd1 has 4 Se (2 at 2.47 and 2 at 2.48 Å) [PdSe₄ square, angles 81 to 94°]. Pd2 has 4 Se (2 at 2.49 and 2 at 2.51 Å) [PdSe₄ square, angles 79 to 103°]. Pd3 has 4 Se (2 at 2.44 and 2 at 2.49 Å) [PdSe₄ square, angles 79 to 94°]. Se1 has 4 Pd (2 at 2.44 and 2 at 2.47 Å). Se2 has 4 Pd (1 at 2.48, 2 at 2.49 and 1 at 2.51 Å). The shortest Pd–Pd distance is 3.25 Å.", "Formation energy: −0.329 eV per atom, from fcc Pd (space group Fm-3m, ferromagnetic in PBE, unlike the real metal) and trigonal Se (space group P3_121).", "Magnetism: no moments survive from a start with parallel spins.", "Band gap (PBE): 0.17 eV, indirect, from Γ to a point near k = (0.42, 0, 0.5). The least direct gap is 0.29 eV, at a point near k = (0, 0, 0.4). Here k is in the reciprocal axes of the conventional cell."]}, "run_times": {"this_calculation": ["The learned potential PET-MAD, first guess at the structure, which DFT may not use (48 atoms): 14 s on 4 vCPUs (AMD EPYC).", "VASP, PBE single point, 3 runs (48 atoms): from 6.0 min (24 k-points) to 9.9 min (32 k-points) on 32 vCPUs (AMD EPYC), summing to 23 min.", "The learned potential PET-OMat, finite-difference Hessian to precondition DFT's relaxation (48 atoms): 13 s on 4 vCPUs (Intel Xeon).", "VASP, PBE relaxation (48 atoms, 12 k-points, 3 steps): 15 min on 32 vCPUs (AMD EPYC).", "VASP, PBE single point with band energies (48 atoms, 24 k-points, bands at 54 k-points): 41 min on 32 vCPUs (AMD EPYC).", "Together these used 42 vCPU-hours."]}}